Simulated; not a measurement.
{"formula": "Bi3TaO7", "space_group": "C222_1", "property": "refractive index and optical absorption", "method": {"name": "r²SCAN with spin–orbit coupling, by independent particles, with the shift that would give HSE06's gap without the coupling, and without excitons, local fields or phonons", "program": "dft", "known_error": "In our tests it missed 15 measured gaps of compounds of Tl, Pb or Bi by 0.4 eV on average, mostly too low, and eight refractive indices were 4% too high."}, "notes": ["Each transition is smeared by 0.1 eV, which limits how well an onset is placed.", "The onsets share the error of HSE06's gap. In our tests on 25 oxides of early transition metals to which it gave 2 to 4 eV, HSE06 missed the measured gap, mostly an edge of absorption, by 0.4 eV on average, and was usually too wide.", "The remaining notes are on the crystal's structure and ground state.", "With spin–orbit coupling a gap in r²SCAN is usually too narrow, so it needn't be nearer the real one than the gap without."], "caution": "The crystal's structure or ground state is in some doubt; see the notes after the results.", "values": {"refractive_index_at_long_wavelengths": 2.46, "electronic_permittivity": 6.05, "refractive_index_at_589_nm": 2.6, "refractive_index_at_589_nm_by_polarisation": {"along a": 2.61, "along b": 2.63, "along c": 2.57}, "birefringence_at_long_wavelengths": 0.045, "birefringence_at_589_nm": 0.051, "abbe_number": 13, "onset_of_direct_absorption_at_1_per_μm_eV": 3.13, "onset_above_band_gap_eV": 0.14, "onset_of_direct_absorption_at_10_per_μm_eV": 3.56, "direct_absorption_at_589_nm_per_μm": 0, "efficiency_of_an_ideal_solar_cell_0.5_μm_thick_by_direct_absorption_percent": 3.0}, "structure": {"cell": {"a": 7.876, "b": 10.931, "c": 7.608}, "sites": [["Bi", "4a", 0.0475, 0, 0], ["Bi", "8c", 0.2388, 0.2553, 0.7573], ["Ta", "4a", 0.5052, 0, 0], ["O", "4b", 0, 0.1354, 0.25], ["O", "4b", 0, 0.5527, 0.25], ["O", "4b", 0, 0.863, 0.25], ["O", "8c", 0.161, 0.3701, 0.0518], ["O", "8c", 0.2027, 0.3855, 0.4612]], "relaxed_in": "r²SCAN", "starting_structure": "a calculated one from the Alexandria database"}, "ground_state": {"method": "r²SCAN", "program": "dft", "energy_above_hull_meV_per_atom": 20, "magnetic_order": "none"}, "notes_on_the_results": {"notes": ["Every transition is moved up by 0.67 eV, which without the coupling would make the least direct gap 3.53 eV, as in HSE06. The coupling narrows r²SCAN's least direct gap by 0.42 eV, to 2.43 eV, which the shift makes 3.10 eV. It narrows r²SCAN's band gap by 0.41 eV, and the same change turns the 3.40 eV in HSE06 into 2.99 eV.", "Some polarisation reaches 1 per μm at 3.10 eV, and at 3.22 eV all of them do, a spread of 0.12 eV. By axis, it is first reached at 3.10 eV along a, 3.15 eV along b and 3.22 eV along c.", "Up to 10 eV, the mean ε₂, smoothed, has a peak of 9.0 at 5.6 eV.", "Sunlight (AM1.5G) offers 1.9 mA/cm² above the band gap of 2.99 eV, of which a film 500 nm thick on a mirror, with no reflection at its front, absorbs 1.2 by direct transitions. With only the radiative loss of a perfect absorber with that gap, a film's efficiency would be 3.0%.", "Without the coupling, by the same functional and shift, absorption would reach 1 per μm at 3.70 eV, which is 0.30 eV above its band gap of 3.40 eV; the spread between polarisations would be 0.14 eV; the index at 589 nm would be 2.49; the Abbe number would be 17.4; a film's efficiency would be 0.6%.", "The remaining notes are on the crystal's structure and ground state.", "The crystal lies 20 meV per atom above another structure of this formula, one built by analogy with a form of Gd₃TaO₇, in space group P-1.", "Without spin–orbit coupling, a wide gap in r²SCAN of an oxide of Bi is typically within about 10% of the measured edge of absorption."]}, "run_times": {"this_property": ["r²SCAN single point (22 atoms, 36 k-points): 17 s on 4 vCPUs (AMD EPYC).", "HSE06 single point with band energies (22 atoms, 45 k-points, bands at 5 k-points): 79 s on 16 vCPUs (AMD EPYC).", "r²SCAN+SOC single point with band energies (22 atoms, 36 k-points, with a search for the band edges over many further k-points): 58 s on 16 vCPUs (AMD EPYC).", "r²SCAN+SOC single point with independent-particle optics (22 atoms, 64 k-points, 1,728-point k-mesh for the optics, 158 empty bands): 47 min on 32 vCPUs (AMD EPYC).", "r²SCAN single point with independent-particle optics (22 atoms, 64 k-points, 1,728-point k-mesh for the optics, 79 empty bands): 6.3 min on 16 vCPUs (AMD EPYC).", "r²SCAN single point with independent-particle optics (22 atoms, 60 k-points, 79 empty bands): 14 min on 4 vCPUs (AMD EPYC).", "Together these used 28 vCPU-hours."]}}